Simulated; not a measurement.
{"formula": "RbTlCuBr4", "space_group": "P2_1", "property": "orbital make-up of the electronic states", "method": {"name": "r²SCAN+U+rVV10 (U = 3 eV on Cu), with Löwdin's projections of the states", "program": "our DFT code", "known_error": "In our tests on eleven compounds of Cr to Ni, VASP's U, which acts on other orbitals than our DFT code's, gave the d states 1 to 9 points more of the valence edge, in one made the lowest empty state another band's, and moved the d states' centre up by up to 0.4 eV and the anion's p down by up to 0.6 in the five where those were compared, while another choice of orbitals often changes a share by 10 to 60% of itself."}, "notes": ["Our DFT code projects the states on free atoms' orbitals, made orthogonal by Löwdin's method, and our own script averages over energy, so counts and shares are approximate.", "A shell's centre is the mean energy of the middle 80% of its filled states, over all its element's atoms, and its marks are the means around their 10% and 90% points. Its count includes its share of the bonds, so a formally empty shell has one too.", "Energies are from the valence-band top, and states are counted down to −12 eV, or −17 for Rb 4p, Tl 6s, Tl 6p and Br 4p. A shell may have gaps between its marks, so its centre is a mean and needn't be a level. Weight in a distant band can pull a mark far out, and the centre too.", "The U lowers the filled states of the shell that it acts on and raises the empty ones, so these figures depend on its size.", "The shares of the highest filled and the lowest empty state are means over any states that are degenerate with them. Those within 0.3 eV can differ, since a flatter band nearby can outweigh that state.", "The rest of the states lies in shells that aren't named, such as most elements' outer s, or in no orbital, as between the atoms. Most metals' empty p shells aren't projected on, so their neighbours' counts and shares take in part of that weight.", "These states are calculated without spin–orbit coupling, which would split Br 4p, Rb 4p and Tl 6p.", "The remaining notes are on the crystal's structure and ground state.", "In our tests on five chlorides and bromides, the gap in r²SCAN with a U was up to 1.5 eV too narrow.", "r²SCAN+U+rVV10 can choose the wrong magnetic order, or give one to a crystal that really has none.", "Where Cu is beyond divalent, the gap and the moments can be false: r²SCAN with a U gave both to LaCuO₃, whose films are paramagnetic metals (Wang et al., arXiv:2504.07369, 2025).", "With a U, an order of the d orbitals can distort a crystal far more than it really does."], "caution": "The crystal's structure or ground state is in some doubt; see the notes after the results.", "values": {"filled_shells": {"Rb 4p": {"electrons_per_atom": 6.0, "centre_eV": -9.45, "lower_mark_eV": -9.5, "upper_mark_eV": -9.4}, "Tl 6s": {"electrons_per_atom": 2.0, "centre_eV": -3.49, "lower_mark_eV": -4.7, "upper_mark_eV": -0.5}, "Tl 6p": {"electrons_per_atom": 0.8, "centre_eV": null, "lower_mark_eV": null, "upper_mark_eV": -0.9}, "Cu 3d": {"electrons_per_atom": 9.5, "centre_eV": -3.2, "lower_mark_eV": -4.3, "upper_mark_eV": -1.1}, "Br 4p": {"electrons_per_atom": 5.5, "centre_eV": -1.59, "lower_mark_eV": -3.7, "upper_mark_eV": -0.4}}, "shares_within_0.3_eV_of_the_valence_band_top_percent": {"Br 4p": 78, "Cu 3d": 11, "Tl 6s": 9, "Tl 6p": 1, "the rest": 1}, "shares_within_0.3_eV_of_the_conduction_band_bottom_percent": {"Br 4p": 55, "Cu 3d": 41, "Tl 6p": 1, "Tl 6s": 1, "the rest": 2}, "shares_of_the_highest_filled_state_percent": {"Br 4p": 75, "Tl 6s": 14, "Cu 3d": 10, "the rest": 1}, "shares_of_the_lowest_empty_state_percent": {"Br 4p": 52, "Cu 3d": 44, "Tl 6p": 1, "the rest": 2}}, "structure": {"cell": {"a": 7.009, "b": 6.948, "c": 9.533, "beta": 109.11}, "sites": [["Rb", "2a", 0.1964, 0, 0.0162], ["Tl", "2a", 0.3376, 0.9769, 0.5999], ["Cu", "2a", 0.1795, 0.4867, 0.7615], ["Br", "2a", 0.0328, 0.7176, 0.3285], ["Br", "2a", 0.0674, 0.2287, 0.2908], ["Br", "2a", 0.3383, 0.5123, 0.0308], ["Br", "2a", 0.4401, 0.4446, 0.6559]], "relaxed_in": "r²SCAN+U+rVV10 (U = 3 eV on Cu)", "starting_structure": "a calculated one from the Alexandria database"}, "ground_state": {"method": "r²SCAN+U+rVV10", "program": "our DFT code", "energy_above_hull_meV_per_atom": 37, "magnetic_order": "antiferromagnetic"}, "notes_on_the_results": {"notes": ["Part of Tl 6p lies far down, among the s bands, which pull its lower mark down to −14.1 eV, and can pull its centre too, which comes out at −4.12 eV, so neither is given as a value.", "The highest energy at which Rb 4p holds most of the states is −9.38 eV, and the next band begins 4.55 eV above that.", "The remaining notes are on the crystal's structure and ground state.", "The crystal's relaxation began in space group P2_1/m with 14 atoms in the primitive cell, and didn't keep that symmetry.", "The electrons with a U may settle in several states, and this is the lowest that a search found in this cell."]}, "run_times": {"this_property": ["Our DFT code, r²SCAN+U+rVV10 single point with density of states (28 atoms, 60 k-points, 216-point k-mesh for the density of states, spin-polarised): 14 min on 16 vCPUs (Intel Xeon)."]}}